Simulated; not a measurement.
{"formula": "Cs2Pb2Br5F", "space_group": "Amm2", "property": "refractive index and optical absorption", "method": {"name": "r²SCAN+rVV10 by independent particles, moved to HSE06's gap, without excitons, local fields, phonons or spin–orbit coupling", "program": "dft", "known_error": "In our tests on 54 crystals with direct gaps over 1.2 eV, it missed the refractive index measured below the gap by 3% on average, while Abbe numbers were about a quarter too high, and absorption near the edge was often only half the measured."}, "notes": ["If p, d or f levels of Pb form a band edge, spin–orbit coupling mixes them, which can shrink the spread between polarisations.", "The onsets share the error of HSE06's gap. In our tests on ten halides of Tl or Pb, HSE06 without spin–orbit coupling missed the measured gap by 0.3 eV on average, either way.", "In our tests on five halides of Tl or Pb, HSE06's gap with the coupling was 0.4 to 1.0 eV narrower than the measured one.", "Coordinates of k are in the reciprocal axes of the conventional cell.", "The remaining notes are on the crystal's structure and ground state.", "Without spin–orbit coupling, the gap in r²SCAN+rVV10 of a halide of Tl or Pb is typically about 10% too narrow.", "With spin–orbit coupling a gap in r²SCAN+rVV10 is usually too narrow, so it needn't be nearer the real one than the gap without."], "caution": "Some of these results are doubtful; see the notes after them.", "values": {"refractive_index_at_long_wavelengths": 2.03, "electronic_permittivity": 4.1, "refractive_index_at_589_nm": 2.16, "refractive_index_at_589_nm_by_polarisation": {"along a": 2.28, "along b": 1.96, "along c": 2.22}, "birefringence_at_long_wavelengths": 0.222, "birefringence_at_589_nm": 0.32, "abbe_number": 8.4, "onset_of_direct_absorption_at_1_per_μm_eV": 2.8, "onset_above_band_gap_eV": 0.07, "onset_of_direct_absorption_at_10_per_μm_eV": 3.17, "direct_absorption_at_589_nm_per_μm": 0, "efficiency_of_an_ideal_solar_cell_0.5_μm_thick_by_direct_absorption_percent": 6.8}, "structure": {"cell": {"a": 5.93, "b": 10.305, "c": 11.719}, "sites": [["Cs", "2a", 0, 0, 0], ["Cs", "2a", 0, 0, 0.4361], ["Pb", "4e", 0.5, 0.21, 0.6848], ["Br", "2b", 0.5, 0, 0.2322], ["Br", "4d", 0, 0.2104, 0.7037], ["Br", "4e", 0.5, 0.2052, 0.9476], ["F", "2b", 0.5, 0, 0.6084]], "relaxed_in": "r²SCAN+rVV10", "starting_structure": "a calculated one, made by putting other elements into a structure from the Materials Project or the Crystallography Open Database and relaxing it with the learned potential PET-OMat"}, "ground_state": {"method": "r²SCAN+rVV10", "program": "dft", "energy_above_hull_meV_per_atom": 40, "magnetic_order": "none"}, "notes_on_the_results": {"notes": ["Every transition is moved up by 0.32 eV, which makes the least direct gap 2.76 eV, as in HSE06. The band gap in HSE06 is 2.73 eV, and without phonons nothing is absorbed between the two.", "The transition across r²SCAN+rVV10's least direct gap, at the zone-boundary point k = (0.5, 0, 0), is allowed: its Kane energy 2|p|²/m is 4.43 eV, as a mean over polarisations (13 along a, 0.00 along b and 0.00 along c).", "Some polarisation reaches 1 per μm at 2.76 eV, and at 3.03 eV all of them do, a spread of 0.27 eV. By axis, it is first reached at 2.76 eV along a, 3.03 eV along b and 2.96 eV along c.", "Up to 10 eV, the mean ε₂, smoothed by 0.1 eV, has peaks of 4.4 at 4.3 eV and 3.4 at 8.2 eV.", "Sunlight (AM1.5G) offers 3.7 mA/cm² above the band gap of 2.73 eV, of which a film 500 nm thick on a mirror, with no reflection at its front, absorbs 3.1. With only the radiative loss of a perfect absorber with that gap, a film's efficiency would be 6.8%.", "Spin–orbit coupling, which is left out, narrows the least direct gap by 1.06 eV, and may move the onsets by as much. The absorption at 589 nm could then be much stronger. The Abbe number would be lower, with the edge so near to blue light. A solar cell's efficiency could be far from this one.", "The remaining notes are on the crystal's structure and ground state.", "The crystal's relaxation moved far from the starting structure."]}, "run_times": {"this_property": ["HSE06 single point with band energies (10 atoms, 36 k-points, bands at 5 k-points): 9 s on 16 vCPUs (AMD EPYC).", "r²SCAN+rVV10 single point with independent-particle optics (10 atoms, 48 k-points, 12-point k-mesh for the optics, 105 bands, k·p interpolation between the k-points): 91 s on 4 vCPUs (Intel Xeon).", "r²SCAN+rVV10 single point with independent-particle optics (10 atoms, 48 k-points, 1 k-point for the optics, 21 empty bands): 54 s on 4 vCPUs (Intel Xeon).", "Together these used 12 vCPU-minutes."]}}